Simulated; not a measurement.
{"material": "amorphous SiO₂/largely crystalline HfO₂ with an oxide layer of 50% Al and 50% B", "family": "dipole layers between amorphous silica and largely crystalline hafnia", "design": {"dopant": "Al", "codopant": "B", "share": 50}, "added_cations_1e14_per_cm2": {"Al": 3.63, "B": 3.63}, "method": "Learned potentials made this structure. NEP89 quenched the two films, and PET-MAD relaxed them, and then, with every mass set to 25 u, melted the middle of the stack at 5000 K, held it at 3200 K for 4.5 ps, cooled it to 1400 K in 9 ps and then to 100 K, and relaxed it. r²SCAN at 500 eV (PAW, Γ point, dipole correction) then relaxed it for up to 12 steps, towards 0.12 eV/Å. Atoms tagged 0 stayed where the potentials put them, and those tagged 2 moved as one body. The undoped stacks' and crystalline oxides' values were calculated beforehand in the DFT code, with the same PAW files. A threshold shift is the vacuum step of a blank, which is the same stack with a layer of HfO₂, less this stack's.", "check_against_measurements": "This method missed its check: for six elements, differences between mean shifts were 0.32 V off, where 0.25 was allowed and predicting no change gives 0.44. That supports a large change's direction, and not its size. The other quantities are unchecked. Measured with Al alone, in other stacks: +40 mV for each 10¹⁴/cm² (Suarez-Segovia et al., IEEE Electron Device Letters), and +0.12 V for 0.56 nm of its oxide (Zheng et al., IEEE Transactions on Electron Devices, 2022). No measured shift was compared for B.", "limits": "There is no silicon channel, gate metal or fixed charge, and the layer was put at the interface by hand. The potentials have no explicit long-range electrostatics. PET-MAD's energies favour large dipoles more than r²SCAN's do, so it probably exaggerates differences between layers. The slab's free faces can set its gap. The melt's height is fixed by an assumed volume for each oxide, which the added thickness mostly repeats.", "note": "This is one small glass. Its step scatters from glass to glass by 0.6 to 1.2 V, depending on the layer, so only the mean of many is a prediction. A state's shares are as the DFT code divides it among the atoms, and another division would give other shares.", "zero_of_the_shifts": "The blank only adds HfO₂ to HfO₂, which should shift nothing, yet its vacuum step lies 0.26 ± 0.05 V from that of the stack with no layer, for an unknown cause. So the zero of these shifts is unsure by about that much, and those from the blank were mostly more negative than the measured ones.", "threshold_shift_of_all_cells_V": {"mean": 0.003, "standard_error": 0.094, "cells": 128, "mean_from_the_stack_with_no_layer": 0.268}, "r2SCAN": {"vacuum_step_hafnia_less_silica_eV": -3.024, "slab_gap_eV": 2.828, "highest_filled_state_shares": {"O": 0.96, "Si": 0.04, "Hf": 0.0, "B": 0.0, "Al": 0.0}, "lowest_empty_state_shares": {"O": 0.39, "Si": 0.0, "Hf": 0.61, "B": 0.0, "Al": 0.0}, "threshold_shift_V": 1.406, "largest_force_left_eV_per_angstrom": 0.114, "dopants": {"Al": {"effective_coordination_number": 4.34, "oxygen_bond_angstrom": 1.807, "share_of_its_oxygens_on_Si": 0.39, "share_of_its_oxygens_on_Hf": 0.61}, "B": {"effective_coordination_number": 2.96, "oxygen_bond_angstrom": 1.375, "share_of_its_oxygens_on_Si": 0.25, "share_of_its_oxygens_on_Hf": 0.75}}, "Si_O_Si_bridges": 41, "oxygens_on_one_Si": 14, "O_O_bonds": 0}, "structure_from_the_learned_potentials": {"cell_angstrom": [10.5, 10.5, 29.0], "elements": "O O O O Si O Si O O O O O Si O O Si Si Si O Si Si O O O Si O Si O O Si O O O Si O O O O O Si Si O O Si O O O O O Si Si O O O O O O Si Si O Si O O O Si Si O O Si O O Si O O Hf Hf O O O O O O O O O Hf Hf O Hf O Hf Hf Hf Hf O O Hf O Hf O O O O O O O O Hf Hf O Hf Hf Hf O O O Hf O O O O O O Hf O Hf O O O O O O Hf Hf O O O Hf O O O O Hf Hf O O O B B O Al O Al Al O O B O O O Al B O O", "tags": "10110000110111101011100100001110110111110001000101110100000011100101001011211212112221121211122221221211121222221122222121121111121221211112221211111111111111111111", "positions_angstrom": [[2.861, 7.663, 10.621], [8.443, 6.073, 8.029], [5.455, 3.757, 10.906], [2.479, 10.37, 10.639], [9.724, 2.888, 8.511], [2.887, 0.908, 8.215], [4.263, 3.494, 7.183], [10.034, 6.24, 6.02], [0.558, 8.869, 10.454], [2.632, 3.275, 13.154], [4.219, 4.968, 6.516], [9.297, 10.274, 14.555], [3.305, 0.936, 9.785], [3.154, 5.015, 10.492], [1.236, 1.406, 14.34], [7.697, 0.242, 6.04], [4.009, 3.945, 13.767], [8.454, 5.959, 6.396], [9.017, 0.466, 12.038], [8.627, 9.839, 13.132], [3.984, 3.637, 10.332], [3.634, 6.554, 8.378], [2.22, 6.694, 6.214], [1.182, 6.14, 15.142], [1.938, 1.7, 7.129], [7.77, 4.581, 5.806], [6.352, 8.117, 6.3], [4.83, 7.526, 6.156], [8.99, 6.389, 10.695], [5.781, 10.439, 10.946], [8.111, 2.999, 12.028], [3.028, 2.708, 6.427], [8.927, 8.731, 9.028], [9.757, 5.903, 9.344], [8.655, 2.882, 7.323], [9.342, 1.984, 9.841], [1.897, 8.922, 19.006], [4.22, 5.457, 13.227], [3.204, 2.243, 10.763], [9.256, 2.011, 11.496], [7.491, 9.409, 8.683], [9.236, 10.458, 5.597], [0.541, 7.594, 8.114], [1.103, 2.808, 13.405], [6.641, 9.567, 5.568], [3.904, 3.24, 8.775], [10.012, 4.357, 9.145], [6.992, 9.737, 10.161], [6.643, 8.289, 7.883], [2.583, 6.319, 9.73], [8.713, 6.763, 12.272], [2.065, 9.073, 12.78], [7.672, 0.173, 7.675], [0.246, 2.448, 12.088], [0.144, 10.117, 7.882], [0.609, 8.67, 5.713], [5.844, 3.1, 7.012], [0.024, 8.908, 8.962], [0.727, 7.261, 6.514], [7.322, 1.73, 5.488], [10.321, 5.369, 14.579], [8.98, 8.359, 12.555], [0.948, 6.092, 9.753], [1.306, 0.767, 5.957], [0.179, 10.134, 6.251], [2.031, 8.935, 11.171], [0.671, 2.4, 7.93], [9.83, 5.99, 13.179], [3.73, 6.478, 6.78], [7.495, 7.1, 5.754], [4.791, 0.311, 9.739], [7.357, 3.101, 6.395], [5.706, 5.939, 15.445], [10.018, 1.464, 19.873], [7.398, 7.111, 23.084], [1.418, 4.106, 19.433], [2.291, 6.285, 19.332], [8.546, 1.861, 23.511], [2.124, 0.982, 17.53], [8.872, 3.612, 21.698], [8.354, 3.569, 18.284], [10.07, 10.347, 17.814], [3.295, 5.357, 23.509], [0.898, 3.608, 21.506], [0.859, 8.86, 23.464], [1.173, 0.394, 19.201], [10.421, 0.576, 15.915], [8.547, 8.859, 23.512], [6.674, 3.316, 19.241], [6.146, 3.613, 21.499], [5.979, 7.784, 16.068], [4.363, 4.988, 16.838], [0.42, 7.218, 19.354], [7.398, 3.611, 23.085], [3.301, 8.864, 23.508], [6.105, 8.862, 23.453], [4.737, 8.863, 21.978], [9.208, 5.528, 15.734], [9.989, 8.861, 21.989], [3.3, 1.861, 23.508], [0.451, 7.022, 17.236], [3.617, 3.611, 21.691], [4.372, 8.867, 16.881], [5.399, 3.172, 13.561], [7.098, 9.2, 19.218], [3.622, 7.112, 21.698], [2.199, 2.136, 19.726], [4.737, 1.863, 21.978], [7.401, 0.11, 23.085], [0.856, 1.862, 23.466], [9.989, 1.862, 21.991], [2.151, 3.61, 23.088], [3.636, 2.127, 18.254], [0.229, 3.616, 18.012], [8.87, 7.114, 21.693], [6.101, 5.362, 23.456], [2.151, 7.111, 23.089], [6.148, 7.11, 21.497], [0.9, 7.114, 21.505], [6.243, 5.253, 19.721], [3.621, 0.114, 21.692], [5.389, 3.431, 17.709], [5.409, 6.845, 17.908], [2.156, 0.111, 23.09], [9.966, 8.944, 19.952], [8.713, 10.492, 19.283], [7.21, 6.356, 12.744], [4.675, 8.942, 19.811], [4.878, 1.76, 19.854], [0.853, 5.365, 23.457], [1.329, 9.592, 15.622], [8.543, 5.364, 23.508], [4.734, 5.361, 21.98], [3.468, 7.82, 18.586], [6.105, 1.864, 23.452], [4.905, 0.47, 17.716], [10.385, 5.383, 19.956], [6.885, 7.092, 19.403], [9.475, 2.202, 16.626], [8.874, 0.111, 21.699], [0.899, 0.11, 21.509], [6.148, 0.11, 21.499], [2.451, 10.264, 14.303], [9.985, 5.364, 21.984], [4.1, 0.181, 15.414], [5.448, 8.04, 14.037], [3.009, 4.067, 18.13], [5.922, 9.041, 13.161], [4.422, 10.241, 16.646], [2.836, 6.623, 16.798], [6.352, 2.849, 12.105], [0.288, 3.841, 14.338], [5.772, 0.051, 19.468], [9.104, 6.814, 16.877], [7.189, 1.258, 19.207], [5.223, 9.286, 12.029], [9.489, 3.135, 17.622], [6.151, 1.169, 11.823], [7.039, 9.697, 13.555], [7.85, 7.946, 16.375], [5.696, 6.247, 13.582], [1.511, 6.6, 16.364], [8.704, 6.842, 18.62], [3.694, 3.966, 15.391]]}, "structure_after_r2SCAN": {"cell_angstrom": [10.5, 10.5, 29.0], "elements": "O O O O Si O Si O O O O O Si O O Si Si Si O Si Si O O O Si O Si O O Si O O O Si O O O O O Si Si O O Si O O O O O Si Si O O O O O O Si Si O Si O O O Si Si O O Si O O Si O O Hf Hf O O O O O O O O O Hf Hf O Hf O Hf Hf Hf Hf O O Hf O Hf O O O O O O O O Hf Hf O Hf Hf Hf O O O Hf O O O O O O Hf O Hf O O O O O O Hf Hf O O O Hf O O O O Hf Hf O O O B B O Al O Al Al O O B O O O Al B O O", "tags": "10110000110111101011100100001110110111110001000101110100000011100101001011211212112221121211122221221211121222221122222121121111121221211112221211111111111111111111", "positions_angstrom": [[2.902, 7.662, 10.582], [8.443, 6.073, 8.029], [5.496, 3.821, 10.858], [2.597, 10.381, 10.667], [9.724, 2.888, 8.511], [2.887, 0.908, 8.215], [4.263, 3.494, 7.183], [10.034, 6.24, 6.02], [0.616, 8.922, 10.43], [2.693, 3.383, 13.022], [4.219, 4.968, 6.516], [9.344, 10.27, 14.464], [3.351, 0.97, 9.762], [3.174, 5.02, 10.498], [1.348, 1.458, 14.144], [7.697, 0.242, 6.04], [4.065, 4.021, 13.653], [8.454, 5.959, 6.396], [9.057, 0.532, 12.0], [8.656, 9.871, 13.038], [4.015, 3.662, 10.316], [3.634, 6.554, 8.378], [2.22, 6.694, 6.214], [1.306, 6.194, 14.926], [1.938, 1.7, 7.129], [7.77, 4.581, 5.806], [6.352, 8.117, 6.3], [4.83, 7.526, 6.156], [9.028, 6.456, 10.6], [5.82, 10.54, 10.883], [8.177, 3.082, 11.998], [3.028, 2.708, 6.427], [8.931, 8.738, 9.039], [9.784, 5.914, 9.272], [8.655, 2.882, 7.323], [9.315, 1.974, 9.806], [2.023, 9.012, 18.794], [4.274, 5.528, 13.12], [3.265, 2.255, 10.773], [9.284, 2.065, 11.442], [7.491, 9.409, 8.683], [9.236, 10.458, 5.597], [0.541, 7.594, 8.114], [1.181, 2.875, 13.246], [6.641, 9.567, 5.568], [3.904, 3.24, 8.775], [10.012, 4.357, 9.145], [6.998, 9.724, 10.169], [6.643, 8.289, 7.883], [2.6, 6.31, 9.712], [8.78, 6.818, 12.161], [2.108, 9.025, 12.733], [7.672, 0.173, 7.675], [0.299, 2.507, 11.957], [0.144, 10.117, 7.882], [0.609, 8.67, 5.713], [5.844, 3.1, 7.012], [0.024, 8.908, 8.962], [0.727, 7.261, 6.514], [7.322, 1.73, 5.488], [10.431, 5.421, 14.406], [9.035, 8.408, 12.465], [0.98, 6.076, 9.719], [1.306, 0.767, 5.957], [0.179, 10.134, 6.251], [2.094, 8.936, 11.122], [0.671, 2.4, 7.93], [9.924, 6.043, 13.022], [3.73, 6.478, 6.78], [7.495, 7.1, 5.754], [4.859, 0.412, 9.66], [7.357, 3.101, 6.395], [5.835, 6.008, 15.28], [10.17, 1.564, 19.626], [7.541, 7.196, 22.826], [1.555, 4.184, 19.174], [2.416, 6.378, 19.075], [8.689, 1.947, 23.254], [2.323, 1.038, 17.3], [9.015, 3.698, 21.441], [8.523, 3.68, 18.006], [10.24, 10.436, 17.59], [3.438, 5.443, 23.252], [1.041, 3.694, 21.248], [1.002, 8.946, 23.207], [1.334, 0.485, 18.951], [10.549, 0.633, 15.685], [8.69, 8.945, 23.254], [6.854, 3.405, 18.953], [6.289, 3.699, 21.241], [6.088, 7.875, 15.854], [4.498, 5.085, 16.643], [0.551, 7.307, 19.095], [7.541, 3.696, 22.828], [3.444, 8.95, 23.25], [6.248, 8.948, 23.195], [4.88, 8.949, 21.721], [9.333, 5.59, 15.571], [10.132, 8.947, 21.732], [3.444, 1.947, 23.25], [0.583, 7.146, 16.986], [3.76, 3.696, 21.433], [4.485, 8.969, 16.655], [5.453, 3.241, 13.486], [7.241, 9.299, 18.98], [3.765, 7.197, 21.441], [2.35, 2.22, 19.484], [4.88, 1.948, 21.72], [7.544, 0.195, 22.827], [1.0, 1.948, 23.209], [10.132, 1.948, 21.733], [2.294, 3.695, 22.831], [3.798, 2.223, 18.009], [0.404, 3.72, 17.719], [9.013, 7.2, 21.436], [6.244, 5.447, 23.198], [2.294, 7.196, 22.832], [6.291, 7.195, 21.239], [1.043, 7.199, 21.247], [6.439, 5.34, 19.469], [3.764, 0.199, 21.434], [5.556, 3.518, 17.461], [5.532, 6.956, 17.712], [2.298, 0.196, 22.832], [10.083, 9.024, 19.707], [8.867, 10.59, 19.038], [7.288, 6.404, 12.643], [4.808, 9.058, 19.566], [5.021, 1.836, 19.606], [0.996, 5.451, 23.199], [1.503, 9.693, 15.442], [8.686, 5.449, 23.25], [4.878, 5.446, 21.723], [3.59, 7.926, 18.34], [6.248, 1.949, 23.194], [5.096, 0.564, 17.468], [10.526, 5.467, 19.708], [7.038, 7.192, 19.153], [9.625, 2.27, 16.388], [9.017, 0.196, 21.441], [1.042, 0.196, 21.252], [6.292, 0.196, 21.241], [2.602, 10.332, 14.092], [10.128, 5.45, 21.726], [4.274, 0.281, 15.177], [5.468, 8.072, 13.871], [3.199, 4.171, 17.977], [5.927, 9.122, 13.052], [4.575, 10.342, 16.413], [2.963, 6.731, 16.565], [6.422, 2.933, 12.04], [0.369, 3.884, 14.201], [5.922, 0.145, 19.206], [9.239, 6.915, 16.647], [7.346, 1.358, 18.983], [5.172, 9.452, 11.985], [9.655, 3.235, 17.343], [6.241, 1.258, 11.752], [7.07, 9.726, 13.461], [7.951, 8.026, 16.189], [5.766, 6.291, 13.427], [1.641, 6.696, 16.126], [8.863, 6.938, 18.39], [3.742, 4.024, 15.278]]}, "run_times": ["melt and quench of 2 cells with the learned potential PET-MAD, 64 runs (164 atoms): 2,103 to 6,297 s each on 4 vCPUs (AMD EPYC, Intel Xeon).", "r²SCAN relaxation, 128 runs (164 atoms): 118 to 925 s each on 16 vCPUs (AMD EPYC, Intel Xeon).", "HSE06 single point, 4 runs (164 atoms): 369 to 558 s each on 16 vCPUs (AMD EPYC)."]}